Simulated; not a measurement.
{"formula": "V6FeIn", "space_group": "Pm-3", "property": "plasma frequency and Fermi velocity", "method": {"name": "r²SCAN", "program": "The DFT code and BoltzTraP2 26.3.1", "known_error": "In our tests on 28 metals, its plasma frequencies missed the measured ones by 13% in the median and were mostly too high, most of all in the magnets Fe and FeSn, at 1.7 and 2.6 times the measured."}, "notes": ["BoltzTraP2 interpolated the bands from 292 irreducible k-points. The sums over the Fermi surface are at 300 K, without spin–orbit coupling. The plasma frequency is Drude's, unscreened. All electrons are taken to have one mean free path λ, which isn't calculated. Correlations that make electrons heavier are left out.", "These are the figures of the magnetic order that is given, and can change much with that order.", "The remaining notes are on the crystal's structure and ground state.", "r²SCAN puts the magnetic metals Cr, Fe and Co too low in energy beside many of their compounds, so one that has been made can seem unstable, most of all where that element is among its competing phases.", "r²SCAN can give a metal moments that are too large, or that the real one lacks, and can choose the wrong order."], "values": {"plasma_frequency_eV": 2.71, "rms_fermi_velocity_1e5_m_per_s": 2.57, "resistivity_times_mean_free_path_1e-16_ohm_m2": 19.0, "spin_polarisation_of_current_percent": -38}, "structure": {"cell": {"a": 4.808}, "sites": [["V", "6f", 0.2345, 0, 0.5], ["Fe", "1a", 0, 0, 0], ["In", "1b", 0.5, 0.5, 0.5]], "relaxed_in": "r²SCAN", "starting_structure": "a guess, made by putting other elements into a known structure and scaling its cell"}, "ground_state": {"method": "r²SCAN", "program": "dft", "energy_above_hull_meV_per_atom": 109, "magnetic_order": "ferrimagnetic"}, "notes_on_the_results": {"notes": ["The mean plasma frequency is 1.51 eV for the majority spin and 2.25 eV for the minority spin, which add in squares. In these sums the two spins have 0.27 and 0.33 states per eV and atom, with root-mean-square velocities of 2.14 and 2.87 × 10⁵ m/s. With one relaxation time, the current's spin polarisation is 38%, in favour of the minority spin."]}, "run_times": {"this_property": ["r²SCAN single point with band energies (8 atoms, 864 k-points, bands at 48 k-points, spin-polarised): 22 s on 4 vCPUs (AMD EPYC).", "r²SCAN single point with band energies, 4 runs (8 atoms, 864 k-points, spin-polarised): from 9 s (bands at 292 k-points) to 21 s (bands at 320 k-points) on 16 vCPUs (AMD EPYC), summing to 62 s.", "BoltzTraP2, band interpolation and Boltzmann transport, 3 runs (8 atoms, 16 bands): from 7 s (121 irreducible k-points) to 9 s (48 irreducible k-points) on 4 vCPUs (AMD EPYC), summing to 24 s.", "Together these used 20 vCPU-minutes."]}}